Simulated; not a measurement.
{"formula": "HfTiZn4", "space_group": "F-43m", "property": "relaxed structure and formation energy", "method": {"name": "r²SCAN", "program": "dft", "known_error": "On alloys and other crystals with few anions or none in our tests, it missed measured formation enthalpies by 0.05 eV per atom and volumes by 1.5% on average. Its competing phases and elements may have used any of our builds. Put on one zero, their energies agreed within 0.13 meV per atom in nine of ten, but about one magnetic run in fifty ended in another state."}, "notes": ["A learned potential took the relaxation's first steps, and DFT finished it. No distortion of lower symmetry was looked for, except any that an order of spins or orbitals brings, so the crystal may be unstable against one.", "The values with spin–orbit coupling rest on a further run, with no atom moved and the spins started along c. All the others leave it out.", "The hull is built from a list of measured and predicted phases of these elements, in the same method. Most of those were relaxed by a learned potential and then loosely by DFT, which in a few left the potential's cell as it was.", "In our tests the cohesive energies of 22 transition metals missed by 0.4 eV per atom on average, and a compound carries its elements' errors in proportion.", "The states at the Fermi level are averaged over about 0.1 eV.", "The formation energy is relative to hcp Hf, ω-Ti (lower in r²SCAN than its usual form) and hcp Zn.", "Our list of phases has no other structure of this formula, so none was compared.", "r²SCAN can give a metal moments that are too large, or that the real one lacks, and can choose the wrong order."], "structure": {"cell": {"a": 7.186}, "sites": [["Hf", "4a", 0, 0, 0], ["Ti", "4c", 0.25, 0.25, 0.25], ["Zn", "16e", 0.6249, 0.6249, 0.6249]], "relaxed_in": "r²SCAN", "before_relaxation": {"source": "a calculated one from the Alexandria database", "space_group": "F-43m", "cell": {"a": 7.247}, "sites": [["Hf", "4a", 0, 0, 0], ["Ti", "4c", 0.25, 0.25, 0.25], ["Zn", "16e", 0.6248, 0.6248, 0.6248]]}}, "values": {"formation_energy_eV_per_atom": -0.302, "energy_above_hull_meV_per_atom": 0, "cohesive_energy_eV_per_atom": 3.12, "band_gap_eV": 0.0, "states_at_fermi_level_per_eV_per_atom": 0.38, "unenhanced_sommerfeld_coefficient_mJ_per_K2_per_mol_of_atoms": 0.9, "density_g_per_cm3": 8.73, "volume_Å3_per_atom": 15.46, "magnetic_order": "ferromagnetic", "kind_of_order_is_decided_in_this_method": true, "net_moment_μB_per_formula_unit": 2.48, "formation_energy_with_spin_orbit_eV_per_atom": -0.301, "band_gap_with_spin_orbit_eV": 0.0, "states_at_fermi_level_with_spin_orbit_per_eV_per_atom": 0.39, "dimensions_of_bonding": 3, "is_polar": false, "nearest_neighbours_Å": {"Zn–Zn": 2.54, "Hf–Zn": 2.98, "Ti–Zn": 2.98}, "neighbours": {"Hf": "12 Zn at 2.98 Å and 4 Ti at 3.11 Å", "Ti": "12 Zn at 2.98 Å and 4 Hf at 3.11 Å", "Zn": "6 Zn at 2.54 Å, 3 Ti at 2.98 Å and 3 Hf at 2.98 Å [icosahedron]"}, "lowest_mixture_of_other_formulas": [{"formula": "HfTi3Zn8", "space_group": "P3m1", "share_of_atoms": 0.667, "formation_energy_eV_per_atom": -0.294, "structure_is_from": "Alexandria"}, {"formula": "HfZn2", "space_group": "Fd-3m", "share_of_atoms": 0.333, "formation_energy_eV_per_atom": -0.288, "structure_is_from": "the Materials Project"}], "energy_above_that_mixture_meV_per_atom": -10}, "run_times": {"relaxation_and_ground_state": ["The learned potential PET-MAD, first guess at the structure, which DFT may not use (6 atoms): 16 s on 4 vCPUs (Intel Xeon).", "r²SCAN single point, 7 runs: from 6 s (6 atoms, 8×8×8 k-mesh, light settings) to 29 s (12 atoms, 256 k-points, spin-polarised, light settings) on 4 vCPUs (AMD EPYC), summing to 1.7 min.", "r²SCAN single point, 4 runs (spin-polarised): from 12 s (12 atoms, 500 k-points) to 44 s (24 atoms, 256 k-points) on 16 vCPUs (AMD EPYC), summing to 90 s.", "r²SCAN relaxation (6 atoms, 432 k-points, spin-polarised, 5 steps): 20 s on 4 vCPUs (AMD EPYC).", "r²SCAN relaxation (12 atoms, 242 k-points, spin-polarised, 4 steps): 18 s on 16 vCPUs (AMD EPYC).", "r²SCAN single point with band energies (6 atoms, 1,024 k-points, bands at 96 k-points, spin-polarised): 27 s on 4 vCPUs (AMD EPYC).", "r²SCAN single point with density of states (6 atoms, 6×6×6 k-mesh, 12×12×12 k-mesh for the density of states, spin-polarised): 17 s on 4 vCPUs (AMD EPYC).", "r²SCAN+SOC single point with density of states (6 atoms, 6×6×6 k-mesh, 12×12×12 k-mesh for the density of states): 32 s on 16 vCPUs (AMD EPYC).", "Together these used 49 vCPU-minutes."]}}